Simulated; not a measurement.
{"formula": "Y3Rh2Ag", "space_group": "P4/mmm", "property": "plasma frequency and Fermi velocity", "method": {"name": "r²SCAN", "program": "The DFT code and BoltzTraP2 26.3.1", "known_error": "In our tests on 28 metals, its plasma frequencies missed the measured ones by 13% in the median and were mostly too high, most of all in the magnets Fe and FeSn, at 1.7 and 2.6 times the measured."}, "notes": ["BoltzTraP2 interpolated the bands from 1020 irreducible k-points. The sums over the Fermi surface are at 300 K, without spin–orbit coupling. The plasma frequency is Drude's, unscreened. All electrons are taken to have one mean free path λ, which isn't calculated. Correlations that make electrons heavier are left out."], "values": {"plasma_frequency_eV": 4.89, "rms_fermi_velocity_1e5_m_per_s": 5.71, "resistivity_times_mean_free_path_1e-16_ohm_m2": 12.8, "lowest_plasma_frequency_eV": 4.69, "highest_plasma_frequency_eV": 4.99, "resistivity_times_mean_free_path_along_best_axis_1e-16_ohm_m2": 11.9, "resistivity_times_mean_free_path_along_worst_axis_1e-16_ohm_m2": 15.2}, "structure": {"cell": {"a": 3.438, "c": 10.781}, "sites": [["Y", "1a", 0, 0, 0], ["Y", "2g", 0, 0, 0.315], ["Rh", "2h", 0.5, 0.5, 0.1612], ["Ag", "1d", 0.5, 0.5, 0.5]], "relaxed_in": "r²SCAN", "starting_structure": "a calculated one from the Open Quantum Materials Database"}, "ground_state": {"method": "r²SCAN", "program": "dft", "energy_above_hull_meV_per_atom": 0, "magnetic_order": "none"}, "notes_on_the_results": {"notes": ["The plasma frequency is 4.99 eV in the ab plane and 4.69 along c, with a root mean square of 4.89. On their own k-mesh, these sums have 0.60 states per eV and atom at the Fermi level.", "The resistivity times λ is 11.9 × 10⁻¹⁶ Ω m² in the ab plane and 15.2 along c, with a harmonic mean of 12.8."]}, "run_times": {"this_property": ["r²SCAN single point with band energies, 2 runs (6 atoms, 384 k-points): 15 s (bands at 72 k-points) and 15 s (bands at 164 k-points) on 4 vCPUs (AMD EPYC).", "r²SCAN single point with band energies, 5 runs (6 atoms, 384 k-points): from 7 s (bands at 385 k-points) to 17 s (bands at 1,020 k-points) on 16 vCPUs (AMD EPYC), summing to 49 s.", "BoltzTraP2, band interpolation and Boltzmann transport, 4 runs (6 atoms): from 7 s (5 bands, 385 irreducible k-points) to 13 s (6 bands, 1,020 irreducible k-points) on 4 vCPUs (AMD EPYC), summing to 36 s.", "Together these used 17 vCPU-minutes."]}}